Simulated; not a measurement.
{"formula": "LiCa4Ag3", "space_group": "Pmm2", "property": "electric field gradients and quadrupole couplings", "method": {"name": "r²SCAN", "program": "dft", "known_error": "In our tests on 74 crystals, 83 quadrupole couplings of various elements lay typically 10% from the measured ones, and within 25% four times in five, though small ones can be far off."}, "notes": ["The gradients are for atoms at rest. Vzz is the tensor's principal value of largest size. A coupling is the size of eQVzz/h, for the isotope's tabulated quadrupole moment Q (Stone, IAEA, INDC(NDS)-0833, 2021). A site's number counts its element's sites in the structure's order."], "caution": "Some of these results are doubtful; see the notes after them.", "values": {"sites": {"Li": {"Vzz_1e21_V_per_m2": 0.07, "asymmetry": 0.95, "Vzz_axis": "along a", "isotope": "7Li", "quadrupole_coupling_size_MHz": 0.067, "highest_NQR_line_MHz": 0.038}, "Ca1": {"Vzz_1e21_V_per_m2": 1.06, "asymmetry": 0.31, "isotope": "43Ca", "quadrupole_coupling_size_MHz": 1.05, "highest_NQR_line_MHz": 0.222}, "Ca2": {"Vzz_1e21_V_per_m2": 0.65, "asymmetry": 0.38, "isotope": "43Ca", "quadrupole_coupling_size_MHz": 0.643, "highest_NQR_line_MHz": 0.136}, "Ca3": {"Vzz_1e21_V_per_m2": -0.29, "asymmetry": 0.49, "isotope": "43Ca", "quadrupole_coupling_size_MHz": 0.287, "highest_NQR_line_MHz": 0.06}, "Ca4": {"Vzz_1e21_V_per_m2": 0.81, "asymmetry": 0.85, "isotope": "43Ca", "quadrupole_coupling_size_MHz": 0.802, "highest_NQR_line_MHz": 0.159}, "Ag1": {"Vzz_1e21_V_per_m2": 2.38, "asymmetry": 0.23}, "Ag2": {"Vzz_1e21_V_per_m2": 4.15, "asymmetry": 0.96}, "Ag3": {"Vzz_1e21_V_per_m2": 4.71, "asymmetry": 0.51}}}, "structure": {"cell": {"a": 4.205, "b": 4.572, "c": 11.51}, "sites": [["Li", "1a", 0, 0, 0], ["Ca", "1a", 0, 0, 0.3057], ["Ca", "1b", 0, 0.5, 0.5807], ["Ca", "1c", 0.5, 0, 0.7876], ["Ca", "1d", 0.5, 0.5, 0.0866], ["Ag", "1b", 0, 0.5, 0.8699], ["Ag", "1c", 0.5, 0, 0.5137], ["Ag", "1d", 0.5, 0.5, 0.3671]], "relaxed_in": "r²SCAN", "starting_structure": "a calculated one from the Alexandria database"}, "ground_state": {"method": "r²SCAN", "program": "dft", "energy_above_hull_meV_per_atom": 21, "magnetic_order": "none"}, "notes_on_the_results": {"notes": ["At Ca1, Ca2, Ca3, Ca4, Ag1, Ag2 and Ag3, a coarser mesh of k-points may change the gradient by up to a quarter, or by 0.04 × 10²¹ V/m² where it is small.", "Where the asymmetry is near 1, Vzz's sign and axis say little."]}, "run_times": {"this_property": ["r²SCAN single point with electric field gradients, 2 runs (8 atoms): 23 s (800 k-points) and 43 s (1,800 k-points) on 16 vCPUs (Intel Xeon)."]}}